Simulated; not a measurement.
{"formula": "CoFeRhO4", "space_group": "P4_122", "property": "refractive index and optical absorption", "method": {"name": "r²SCAN+U by independent particles, moved to HSE06's gap, without excitons, local fields, phonons or spin–orbit coupling", "program": "dft", "known_error": "We have no test on magnets, and in our tests on 54 other crystals with direct gaps over 1.2 eV, it missed the refractive index measured below the gap by 3% on average."}, "notes": ["In a magnet one shift for all transitions is crude, and those within an ion's own shell, which colour many such crystals, are missing.", "The onsets share the error of HSE06's gap. In our tests on 44 magnetic insulators of 3d metals, HSE06 missed the measured gap, mostly an edge of absorption, by 0.7 eV on average, and was usually too wide.", "The remaining notes are on the crystal's structure and ground state.", "In our tests on oxides, the gap in r²SCAN with a U missed measured ones by 0.5 eV on average, and was about as often too wide as too narrow.", "r²SCAN+U can choose the wrong magnetic order, or give one to a crystal that really has none."], "values": {"refractive_index_at_long_wavelengths": 2.39, "electronic_permittivity": 5.73, "refractive_index_at_589_nm": 2.56, "refractive_index_at_589_nm_by_polarisation": {"across c": 2.55, "along c": 2.57}, "birefringence_at_long_wavelengths": 0.015, "birefringence_at_589_nm": 0.026, "abbe_number": null, "onset_of_direct_absorption_at_1_per_μm_eV": 2.7, "onset_above_band_gap_eV": 0.13, "onset_of_direct_absorption_at_10_per_μm_eV": 3.12, "direct_absorption_at_589_nm_per_μm": 0, "efficiency_of_an_ideal_solar_cell_0.5_μm_thick_by_direct_absorption_percent": 8.8}, "measured": ["Measured on CoRhFeO4 (spinel, Fd-3m): refractive index 3 (ceramic, approximate, visible to near infrared, Kramers-Kronig of reflectance)."], "structure": {"cell": {"a": 5.989, "c": 8.491}, "sites": [["Co", "4c", 0.2536, 0.2536, 0.375], ["Fe", "4a", 0, 0.2468, 0], ["Rh", "4b", 0.5, 0.244, 0], ["O", "8d", 0.013, 0.2462, 0.7609], ["O", "8d", 0.2487, 0.4761, 0.9906]], "relaxed_in": "r²SCAN+U (U = 2.3 eV on Co and 2.5 eV on Fe)", "starting_structure": "a calculated one from the Open Quantum Materials Database"}, "ground_state": {"method": "r²SCAN+U", "program": "dft", "energy_above_hull_meV_per_atom": 0, "magnetic_order": "ferrimagnetic"}, "notes_on_the_results": {"notes": ["Every transition is moved up by 1.21 eV, which makes the least direct gap 2.61 eV, as in HSE06. The band gap in HSE06 is 2.57 eV, and without phonons nothing is absorbed between the two.", "The transition across r²SCAN+U's least direct gap, at M, is weak: its Kane energy 2|p|²/m is 0.05 eV, as a mean over polarisations (0.00 across c and 0.14 along c). That is summed over the 2 transitions within about 0.03 eV of the lowest. The first transition at that point whose mean Kane energy is 1 eV or more lies 2.70 eV higher.", "Some polarisation reaches 1 per μm at 2.62 eV, and at 2.79 eV all of them do, a spread of 0.17 eV. By axis, it is first reached at 2.79 eV across c and 2.62 eV along c.", "Up to 10 eV, the mean ε₂, smoothed by 0.1 eV, has peaks of 4.7 at 4.6 eV and 7.7 at 6.9 eV.", "The mean index rises by 0.1881 from 656 to 486 nm, for an Abbe number of 8.3, which doesn't count, since the crystal absorbs at or near those wavelengths.", "Sunlight (AM1.5G) offers 5.3 mA/cm² above the band gap of 2.57 eV, of which a film 500 nm thick on a mirror, with no reflection at its front, absorbs 4.2. With only the radiative loss of a perfect absorber with that gap, a film's efficiency would be 8.8%."]}, "run_times": {"this_property": ["HSE06 single point with band energies (28 atoms, 32 k-points, bands at 1 k-point, spin-polarised): 3.1 min on 16 vCPUs (Intel Xeon).", "r²SCAN+U single point with independent-particle optics (28 atoms, 150 k-points, 75-point k-mesh for the optics, 284 bands, k·p interpolation between the k-points, spin-polarised): 72 s on 16 vCPUs (AMD EPYC).", "r²SCAN+U single point with independent-particle optics (28 atoms, 150 k-points, 1 k-point for the optics, 95 empty bands, spin-polarised): 80 s on 16 vCPUs (AMD EPYC).", "Together these used 90 vCPU-minutes."]}}